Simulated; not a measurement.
{"formula": "Co3(PO4)4", "space_group": "P2_1/c", "property": "magnetic ground state among collinear orders", "method": {"name": "r²SCAN+U (U = 2.3 eV on Co)", "program": "dft", "known_error": "On oxides and halides with a U in our tests, it told rightly whether a magnet has a net moment or is an antiferromagnet in 158 of 184, missed measured ordered moments by 0.3 μB on average, and gave an order to 10 of 11 that really have none. Its competing phases and elements may have used any of our builds. Put on one zero, their energies agreed within 0.13 meV per atom in nine of ten, but about one magnetic run in fifty ended in another state."}, "notes": ["The moments are spins alone, and a site's is that within a sphere whose radius is about 0.4 of its atom's shortest bond.", "A label such as Co1 counts that element's sites, in the structure's order.", "In our tests on oxides, the gap in r²SCAN with a U missed measured ones by 0.5 eV on average, and was about as often too wide as too narrow."], "caution": "Some of these results are doubtful; see the notes after them.", "structure": {"cell": {"a": 8.458, "b": 4.913, "c": 15.417, "beta": 115.92}, "sites": [["Co", "2a", 0, 0, 0], ["Co", "4e", 0.297, 0.0782, 0.2904], ["P", "4e", 0.0226, 0.5286, 0.1426], ["P", "4e", 0.4235, 0.0398, 0.1204], ["O", "4e", -0.0403, 0.1311, 0.5449], ["O", "4e", 0.056, 0.6742, 0.6268], ["O", "4e", 0.1326, 0.5053, 0.8317], ["O", "4e", 0.1878, 0.092, 0.7213], ["O", "4e", 0.2444, 0.0795, 0.0368], ["O", "4e", 0.4126, 0.0095, 0.2158], ["O", "4e", 0.4742, 0.203, 0.8938], ["O", "4e", 0.4541, 0.7275, 0.8798]], "relaxed_in": "r²SCAN+U (U = 2.3 eV on Co)", "starting_structure": "a calculated one from the Materials Project"}, "values": {"magnetic_order": "ferrimagnetic", "kind_of_order_is_decided_in_this_method": false, "net_moment_μB_per_formula_unit": 5.0, "magnetisation_T": 0.2, "site_moments_μB": {"Co1": -3.08, "Co2": 2.97, "O1": -0.38, "O2": -0.07, "O3": 0.13, "O4": 0.1, "O6": 0.15, "O7": 0.36, "O8": 0.42}, "list_of_orders": [{"order": "the ground state's order (spins opposed in all of the Co1–Co2 pairs at 4.08 Å, none of the Co2–Co2 pairs at 4.81 Å and none at 5.23 Å)", "energy_meV_per_magnetic_atom": -31}, {"order": "spins opposed in none of the Co1–Co2 pairs at 4.08 Å, all of the Co2–Co2 pairs at 4.81 Å and all at 5.23 Å", "energy_meV_per_magnetic_atom": -22}, {"order": "spins opposed in none of the Co1–Co2 pairs at 4.08 Å, none of the Co2–Co2 pairs at 4.81 Å and all at 5.23 Å", "energy_meV_per_magnetic_atom": -18.6}, {"order": "parallel spins", "energy_meV_per_magnetic_atom": 0}]}, "ground_state": {"method": "r²SCAN+U", "program": "dft", "energy_above_hull_meV_per_atom": 179}, "notes_on_the_results": {"notes": ["By their coarse meshes of k-points, the list's energies can be several meV off.", "The crystal's relaxation moved far from the starting structure.", "Spins are opposed in all of the Co1–Co2 pairs at 4.08 Å and in none of the Co2–Co2 pairs at 4.81 Å.", "This is the lowest state found from 25 collinear starts. The list's distances and energies, per Co, are from rougher runs with fewer k-points, on one structure close to the final one. With the two compared states relaxed and with the full k-points, this state lies 19.2 meV per Co below parallel spins. The list leaves out further states, from +4.0 up.", "The electrons with a U may settle in several states, and this is the lowest that a search found in this cell."]}}